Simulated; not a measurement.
{"formula": "Rb4NaCr3Br12", "space_group": "Im-3m", "property": "plasma frequency and Fermi velocity", "method": {"name": "r²SCAN+U+rVV10 (U = 1 eV on Cr)", "program": "The DFT code and BoltzTraP2 26.3.1", "known_error": "In our tests on 28 metals, its plasma frequencies missed the measured ones by 13% in the median and were mostly too high, most of all in the magnets Fe and FeSn, at 1.7 and 2.6 times the measured."}, "notes": ["BoltzTraP2 interpolated the bands from 47 irreducible k-points. The sums over the Fermi surface are at 300 K, without spin–orbit coupling. The plasma frequency is Drude's, unscreened. All electrons are taken to have one mean free path λ, which isn't calculated. Correlations that make electrons heavier are left out.", "These figures depend on the U, and this method can leave a real Mott insulator metallic.", "These are the figures of the magnetic order that is given, and can change much with that order.", "The remaining notes are on the crystal's structure and ground state.", "r²SCAN+U+rVV10 can choose the wrong magnetic order, or give one to a crystal that really has none."], "caution": "The crystal's structure or ground state is in some doubt; see the notes after the results.", "structure": {"cell": {"a": 10.572}, "sites": [["Rb", "8c", 0.25, 0.25, 0.25], ["Na", "2a", 0, 0, 0], ["Cr", "6b", 0, 0.5, 0.5], ["Br", "12d", 0.25, 0, 0.5], ["Br", "12e", 0.2644, 0, 0]], "relaxed_in": "r²SCAN+U+rVV10 (U = 1 eV on Cr)", "starting_structure": "a calculated one from the Alexandria database"}, "values": {"plasma_frequency_eV": 1.22, "rms_fermi_velocity_1e5_m_per_s": 4.52, "resistivity_times_mean_free_path_1e-16_ohm_m2": 158, "spin_polarisation_of_current_percent": 100}, "ground_state": {"method": "r²SCAN+U+rVV10", "program": "dft", "energy_above_hull_meV_per_atom": 10, "magnetic_order": "ferromagnetic"}, "notes_on_the_results": {"notes": ["The mean plasma frequency is 1.22 eV for the majority spin and 0.00 eV for the minority spin, which add in squares. In these sums the two spins have 0.08 and 0.00 states per eV and atom. With one relaxation time, the current's spin polarisation is 100%, in favour of the majority spin.", "The remaining notes are on the crystal's structure and ground state.", "The Cr ions lie on a symmetry axis and, by a rough count from the net moment, may have their d level partly filled, and no run started from a Jahn–Teller distortion that alternates from ion to ion. So r²SCAN+U+rVV10 could have missed a gap that needs such a distortion, or an order of the orbitals or charges.", "The crystal comes out as a metal with its U, which suits insulators: a U favours moments, and an order of charges or orbitals that would open a gap can be missed."]}, "run_times": {"this_property": ["r²SCAN+U+rVV10 single point with band energies, 5 runs (20 atoms, 256 k-points, spin-polarised): from 38 s (bands at 20 k-points) to 2.4 min (bands at 320 k-points) on 16 vCPUs (Intel Xeon), summing to 6.4 min.", "BoltzTraP2, band interpolation and Boltzmann transport, 3 runs (20 atoms, 3 bands): from 2 s (47 irreducible k-points) to 3 s (20 irreducible k-points) on 4 vCPUs (AMD EPYC), summing to 8 s.", "Together these used 1.7 vCPU-hours."]}}